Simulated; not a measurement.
{"formula": "ZrRhCuSn", "space_group": "F-43m", "property": "relaxed structure and formation energy", "method": {"name": "r²SCAN", "program": "dft", "known_error": "On alloys and other crystals with few anions or none in our tests, it missed measured formation enthalpies by 0.05 eV per atom and volumes by 1.5% on average. Its competing phases and elements may have used any of our builds. Put on one zero, their energies agreed within 0.13 meV per atom in nine of ten, but about one magnetic run in fifty ended in another state."}, "notes": ["A learned potential took the relaxation's first steps, and DFT finished it. No distortion of lower symmetry was looked for, except any that an order of spins or orbitals brings, so the crystal may be unstable against one.", "The values with spin–orbit coupling rest on a further run, with no atom moved. All the others leave it out.", "The hull is built from a list of measured and predicted phases of these elements, in the same method. Most of those were relaxed by a learned potential and then loosely by DFT, which in a few left the potential's cell as it was.", "In our tests the cohesive energies of 22 transition metals missed by 0.4 eV per atom on average, and a compound carries its elements' errors in proportion.", "Our list of phases has no other structure of this formula, so none was compared.", "r²SCAN puts grey tin, the reference for Sn, about 0.1 eV per atom too far below white tin, the metal (against the real difference in Mehl et al., arXiv:2010.07168). So a metal's formation energy can be about 0.1 eV too high for each Sn atom, as our fit to measured intermetallics also finds, with a wide scatter. That changes its energy above the hull only where elemental Sn is a competing phase."], "caution": "Some of these results are doubtful; see the notes after them.", "structure": {"cell": {"a": 6.445}, "sites": [["Zr", "4a", 0, 0, 0], ["Rh", "4c", 0.25, 0.25, 0.25], ["Cu", "4d", 0.75, 0.75, 0.75], ["Sn", "4b", 0.5, 0.5, 0.5]], "relaxed_in": "r²SCAN", "before_relaxation": {"source": "a calculated one from the Open Quantum Materials Database", "space_group": "F-43m", "cell": {"a": 6.491}, "sites": [["Zr", "4a", 0, 0, 0], ["Rh", "4c", 0.25, 0.25, 0.25], ["Cu", "4d", 0.75, 0.75, 0.75], ["Sn", "4b", 0.5, 0.5, 0.5]]}}, "values": {"formation_energy_eV_per_atom": -0.57, "energy_above_hull_meV_per_atom": 58, "cohesive_energy_eV_per_atom": 5.14, "band_gap_eV": 0.0, "states_at_fermi_level_per_eV_per_atom": 0.21, "unenhanced_sommerfeld_coefficient_mJ_per_K2_per_mol_of_atoms": 0.49, "density_g_per_cm3": 9.34, "volume_Å3_per_atom": 16.73, "magnetic_order": "none", "formation_energy_with_spin_orbit_eV_per_atom": -0.568, "band_gap_with_spin_orbit_eV": 0.0, "states_at_fermi_level_with_spin_orbit_per_eV_per_atom": 0.2, "dimensions_of_bonding": 3, "is_polar": false, "nearest_neighbours_Å": {"Rh–Sn": 2.79, "Zr–Cu": 2.79, "Zr–Rh": 2.79}, "neighbours": {"Zr": "4 Rh at 2.79 Å, 4 Cu at 2.79 Å and 6 Sn at 3.22 Å", "Rh": "4 Zr at 2.79 Å, 4 Sn at 2.79 Å and 6 Cu at 3.22 Å", "Cu": "4 Zr at 2.79 Å, 4 Sn at 2.79 Å and 6 Rh at 3.22 Å", "Sn": "4 Rh at 2.79 Å, 4 Cu at 2.79 Å and 6 Zr at 3.22 Å"}, "lowest_mixture_of_other_formulas": [{"formula": "ZrRhSn", "space_group": "P-62c", "share_of_atoms": 0.75, "formation_energy_eV_per_atom": -0.838, "structure_is_from": "the Materials Project"}, {"formula": "Cu", "share_of_atoms": 0.25}], "energy_above_that_mixture_meV_per_atom": 58}, "notes_on_the_results": {"notes": ["The states at the Fermi level are averaged over about 0.1 eV. Its bands overlap so little that this average may be what gives it most of them, so they and the Sommerfeld coefficient are only rough.", "The formation energy is relative to ω-Zr (lower in r²SCAN than its usual form), fcc Rh, fcc Cu and grey Sn.", "No lower state came from starting with parallel spins.", "It has no gap, as the valence and conduction bands overlap, by at least 0.09 eV.", "With spin–orbit coupling it has no gap, as the valence and conduction bands overlap by at least 0.08 eV. Without it there is none, as they overlap by at least 0.09 eV. The two overlaps come from different k-points, so a change in them needn't all be the coupling's."]}, "run_times": {"relaxation_and_ground_state": ["The learned potential PET-MAD, first guess at the structure, which DFT may not use (4 atoms): 16 s on 4 vCPUs (AMD EPYC).", "r²SCAN single point, 4 runs (4 atoms): from 5 s (8×8×8 k-mesh, light settings) to 10 s (8×8×8 k-mesh, spin-polarised, light settings) on 4 vCPUs, summing to 28 s.", "r²SCAN relaxation, 2 runs (4 atoms, 4 steps): 11 s (8×8×8 k-mesh) and 19 s (15×15×15 k-mesh) on 4 vCPUs.", "r²SCAN single point with band energies, 3 runs (4 atoms, 9×9×9 k-mesh): from 5 s (bands at 10 k-points) to 13 s (bands at 334 k-points) on 4 vCPUs (AMD EPYC), summing to 29 s.", "r²SCAN single point with density of states (4 atoms, 13×13×13 k-mesh): 15 s on 4 vCPUs (Intel Xeon).", "r²SCAN+SOC single point with density of states (4 atoms, 13×13×13 k-mesh): 14 s on 16 vCPUs (AMD EPYC).", "r²SCAN+SOC single point with band energies (4 atoms, 13×13×13 k-mesh, bands at 10 k-points): 27 s on 4 vCPUs (AMD EPYC).", "Together these used 13 vCPU-minutes."]}}